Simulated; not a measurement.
{"formula": "ZnIn2SnP4", "space_group": "I-42m", "property": "band gap", "method": {"name": "HSE06, without phonons or spin–orbit coupling, but for the values that name the coupling", "program": "dft", "known_error": "In our tests on 150 semiconductors to which it gave 1 to 4 eV, HSE06 missed the measured gap by 0.3 eV on average, and was up to about 1 eV too narrow in ionic ones."}, "notes": ["The change that spin–orbit coupling makes to the gap is from HSE06 made self-consistent with it."], "values": {"band_gap_eV": 1.46, "gap_type": "direct", "valence_top_at": "Γ", "conduction_bottom_at": "Γ", "least_direct_gap_eV": 1.46, "band_gap_with_spin_orbit_eV": 1.43, "least_direct_gap_with_spin_orbit_eV": 1.43}, "structure": {"cell": {"a": 5.775, "c": 11.588}, "sites": [["Zn", "2a", 0, 0, 0], ["In", "4d", 0, 0.5, 0.25], ["Sn", "2b", 0, 0, 0.5], ["P", "8i", 0.2401, 0.2401, 0.1189]], "relaxed_in": "r²SCAN", "starting_structure": "a calculated one, made by putting other elements into a structure from the Materials Project or the Crystallography Open Database and relaxing it with the learned potential PET-OMat"}, "ground_state": {"method": "r²SCAN", "program": "dft", "energy_above_hull_meV_per_atom": 8, "band_gap_eV": 1.08, "band_gap_with_spin_orbit_eV": 1.05, "magnetic_order": "none"}, "run_times": {"this_property": ["HSE06 single point with band energies (8 atoms, 75 k-points, bands at 3 k-points): 2.1 min on 16 vCPUs (Intel Xeon).", "HSE06 single point (8 atoms, 16 k-points): 11 s on 16 vCPUs (AMD EPYC).", "HSE06+SOC single point (8 atoms, 16 k-points): 29 s on 16 vCPUs (AMD EPYC).", "Together these used 44 vCPU-minutes."]}}